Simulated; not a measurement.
{"formula": "C10H18N4O6", "space_group": "P-1", "property": "electric field gradients and quadrupole couplings", "method": {"name": "r²SCAN+rVV10", "program": "dft", "known_error": "In our tests on 74 crystals, 83 quadrupole couplings of various elements lay typically 10% from the measured ones, and within 25% four times in five, though small ones can be far off."}, "notes": ["The gradients are for atoms at rest. Vzz is the tensor's principal value of largest size. A coupling is the size of eQVzz/h, for the isotope's tabulated quadrupole moment Q (Stone, IAEA, INDC(NDS)-0833, 2021). A site's number counts its element's sites in the structure's order.", "Our tests had no ²H, and no ¹⁴N in a molecule. Where water or a CH₃, NH₃ or NH₄ group turns, a measured coupling is an average, and can be far smaller.", "The remaining notes are on the crystal's structure and ground state.", "In a crystal of molecules, the gap in r²SCAN+rVV10 was typically 35 to 45% narrower than by G₀W₀ in our tests."], "caution": "Some of these results are doubtful; see the notes after them.", "values": {"sites": {"C1": {"Vzz_1e21_V_per_m2": 2.86, "asymmetry": 0.36}, "C2": {"Vzz_1e21_V_per_m2": 0.7, "asymmetry": 0.74}, "C3": {"Vzz_1e21_V_per_m2": 2.74, "asymmetry": 0.1}, "C4": {"Vzz_1e21_V_per_m2": 2.9, "asymmetry": 0.41}, "C5": {"Vzz_1e21_V_per_m2": 2.87, "asymmetry": 0.11}, "C6": {"Vzz_1e21_V_per_m2": 2.98, "asymmetry": 0.37}, "C7": {"Vzz_1e21_V_per_m2": 4.06, "asymmetry": 0.71}, "C8": {"Vzz_1e21_V_per_m2": 3.01, "asymmetry": 0.38}, "C9": {"Vzz_1e21_V_per_m2": 4.07, "asymmetry": 0.72}, "C10": {"Vzz_1e21_V_per_m2": 0.65, "asymmetry": 0.8}, "H1": {"Vzz_1e21_V_per_m2": 2.73, "asymmetry": 0.04, "isotope": "2H", "quadrupole_coupling_size_MHz": 0.189, "highest_NQR_line_MHz": 0.143}, "H2": {"Vzz_1e21_V_per_m2": 3.13, "asymmetry": 0.18, "isotope": "2H", "quadrupole_coupling_size_MHz": 0.216, "highest_NQR_line_MHz": 0.172}, "H3": {"Vzz_1e21_V_per_m2": 3.37, "asymmetry": 0.16, "isotope": "2H", "quadrupole_coupling_size_MHz": 0.233, "highest_NQR_line_MHz": 0.184}, "H4": {"Vzz_1e21_V_per_m2": 2.72, "asymmetry": 0.05, "isotope": "2H", "quadrupole_coupling_size_MHz": 0.188, "highest_NQR_line_MHz": 0.143}, "H5": {"Vzz_1e21_V_per_m2": 3.15, "asymmetry": 0.19, "isotope": "2H", "quadrupole_coupling_size_MHz": 0.218, "highest_NQR_line_MHz": 0.174}, "H6": {"Vzz_1e21_V_per_m2": 2.63, "asymmetry": 0.04, "isotope": "2H", "quadrupole_coupling_size_MHz": 0.182, "highest_NQR_line_MHz": 0.138}, "H7": {"Vzz_1e21_V_per_m2": 2.7, "asymmetry": 0.02, "isotope": "2H", "quadrupole_coupling_size_MHz": 0.186, "highest_NQR_line_MHz": 0.141}, "H8": {"Vzz_1e21_V_per_m2": 2.7, "asymmetry": 0.05, "isotope": "2H", "quadrupole_coupling_size_MHz": 0.187, "highest_NQR_line_MHz": 0.142}, "H9": {"Vzz_1e21_V_per_m2": 2.72, "asymmetry": 0.06, "isotope": "2H", "quadrupole_coupling_size_MHz": 0.188, "highest_NQR_line_MHz": 0.144}, "H10": {"Vzz_1e21_V_per_m2": 2.77, "asymmetry": 0.04, "isotope": "2H", "quadrupole_coupling_size_MHz": 0.191, "highest_NQR_line_MHz": 0.145}, "H11": {"Vzz_1e21_V_per_m2": 2.67, "asymmetry": 0.03, "isotope": "2H", "quadrupole_coupling_size_MHz": 0.184, "highest_NQR_line_MHz": 0.14}, "H12": {"Vzz_1e21_V_per_m2": 2.62, "asymmetry": 0.06, "isotope": "2H", "quadrupole_coupling_size_MHz": 0.181, "highest_NQR_line_MHz": 0.139}, "H13": {"Vzz_1e21_V_per_m2": 1.75, "asymmetry": 0.18, "isotope": "2H", "quadrupole_coupling_size_MHz": 0.121, "highest_NQR_line_MHz": 0.096}, "H14": {"Vzz_1e21_V_per_m2": 2.73, "asymmetry": 0.05, "isotope": "2H", "quadrupole_coupling_size_MHz": 0.189, "highest_NQR_line_MHz": 0.144}, "H15": {"Vzz_1e21_V_per_m2": 2.66, "asymmetry": 0.06, "isotope": "2H", "quadrupole_coupling_size_MHz": 0.184, "highest_NQR_line_MHz": 0.141}, "H16": {"Vzz_1e21_V_per_m2": 3.3, "asymmetry": 0.15, "isotope": "2H", "quadrupole_coupling_size_MHz": 0.228, "highest_NQR_line_MHz": 0.18}, "H17": {"Vzz_1e21_V_per_m2": 2.77, "asymmetry": 0.02, "isotope": "2H", "quadrupole_coupling_size_MHz": 0.191, "highest_NQR_line_MHz": 0.144}, "H18": {"Vzz_1e21_V_per_m2": 1.79, "asymmetry": 0.18, "isotope": "2H", "quadrupole_coupling_size_MHz": 0.124, "highest_NQR_line_MHz": 0.099}, "O1": {"Vzz_1e21_V_per_m2": -13.8, "asymmetry": 0.24, "isotope": "17O", "quadrupole_coupling_size_MHz": 8.52, "highest_NQR_line_MHz": 2.53}, "O2": {"Vzz_1e21_V_per_m2": -13.8, "asymmetry": 0.24, "isotope": "17O", "quadrupole_coupling_size_MHz": 8.56, "highest_NQR_line_MHz": 2.54}, "O3": {"Vzz_1e21_V_per_m2": 11.9, "asymmetry": 0.82, "isotope": "17O", "quadrupole_coupling_size_MHz": 7.36, "highest_NQR_line_MHz": 2.01}, "O4": {"Vzz_1e21_V_per_m2": 12.2, "asymmetry": 0.75, "isotope": "17O", "quadrupole_coupling_size_MHz": 7.53, "highest_NQR_line_MHz": 2.08}, "O5": {"Vzz_1e21_V_per_m2": 12.0, "asymmetry": 0.06, "isotope": "17O", "quadrupole_coupling_size_MHz": 7.41, "highest_NQR_line_MHz": 2.22}, "O6": {"Vzz_1e21_V_per_m2": 11.9, "asymmetry": 0.07, "isotope": "17O", "quadrupole_coupling_size_MHz": 7.39, "highest_NQR_line_MHz": 2.22}, "N1": {"Vzz_1e21_V_per_m2": -8.76, "asymmetry": 0.29, "Vzz_axis": "at 78° to the line to its nearest atom, an H", "isotope": "14N", "quadrupole_coupling_size_MHz": 4.33, "highest_NQR_line_MHz": 3.56}, "N2": {"Vzz_1e21_V_per_m2": -8.97, "asymmetry": 0.25, "Vzz_axis": "at 84° to the line to its nearest atom, an H", "isotope": "14N", "quadrupole_coupling_size_MHz": 4.43, "highest_NQR_line_MHz": 3.6}, "N3": {"Vzz_1e21_V_per_m2": -8.54, "asymmetry": 0.3, "Vzz_axis": "at 78° to the line to its nearest atom, an H", "isotope": "14N", "quadrupole_coupling_size_MHz": 4.22, "highest_NQR_line_MHz": 3.48}, "N4": {"Vzz_1e21_V_per_m2": -8.7, "asymmetry": 0.25, "Vzz_axis": "at 79° to the line to its nearest atom, an H", "isotope": "14N", "quadrupole_coupling_size_MHz": 4.3, "highest_NQR_line_MHz": 3.49}}}, "structure": {"cell": {"a": 5.425, "b": 9.409, "c": 12.681, "alpha": 104.23, "beta": 92.9, "gamma": 94.81}, "sites": [["C", "2i", 0.0336, 0.2888, 0.4037], ["C", "2i", 0.0928, 0.0591, 0.9903], ["C", "2i", 0.0997, 0.4875, 0.7924], ["C", "2i", 0.2189, 0.4528, 0.0949], ["C", "2i", 0.2151, 0.0994, 0.2929], ["C", "2i", 0.2337, 0.6218, 0.1388], ["C", "2i", 0.2694, 1.0011, 0.9063], ["C", "2i", 0.269, 0.3522, 0.3617], ["C", "2i", 0.4079, 0.1799, 0.5921], ["C", "2i", 0.444, 0.9209, 0.4848], ["H", "2i", 0.0021, 0.8583, 0.0391], ["H", "2i", 0.0754, 0.9481, 0.6226], ["H", "2i", -0.007, 0.7377, 0.2585], ["H", "2i", 0.0252, 0.3312, 0.4916], ["H", "2i", 0.069, 0.7019, 0.8688], ["H", "2i", 0.1333, 0.6873, 0.6384], ["H", "2i", 0.2017, 0.118, 0.0656], ["H", "2i", 0.1918, 0.6752, 0.0735], ["H", "2i", 0.2245, 0.4204, 0.0062], ["H", "2i", 0.2372, 0.4465, 0.3293], ["H", "2i", 0.2569, 0.911, 0.4451], ["H", "2i", 0.3705, 0.4072, 0.1316], ["H", "2i", 0.384, 0.3872, 0.6591], ["H", "2i", 0.4164, 0.6685, 0.1774], ["H", "2i", 0.4198, 0.3856, 0.426], ["H", "2i", 0.4898, 0.2235, 0.2405], ["H", "2i", 0.4249, 0.878, 0.5569], ["H", "2i", 0.4384, 0.9389, 0.1606], ["O", "2i", 0.2379, 0.1373, 0.6407], ["O", "2i", 0.2489, 0.8741, 0.8491], ["O", "2i", 0.2468, 0.9712, 0.242], ["O", "2i", 0.2806, 0.507, 0.7382], ["O", "2i", 0.4474, 0.1012, 0.9002], ["O", "2i", 0.4819, 0.3192, 0.6031], ["N", "2i", 0.0202, 0.5958, 0.871], ["N", "2i", 0.0451, 0.6393, 0.2175], ["N", "2i", 0.0618, 0.1315, 0.3746], ["N", "2i", 0.3267, 0.2261, 0.2767]], "relaxed_in": "r²SCAN+rVV10", "starting_structure": "a measured one from the Crystallography Open Database"}, "ground_state": {"method": "r²SCAN+rVV10", "program": "dft", "energy_above_hull_meV_per_atom": 121, "magnetic_order": "none"}, "notes_on_the_results": {"notes": ["By Löwdin's projections, N1's p orbital along the axis of Vzz holds 1.66 electrons, and the two across it 1.22 each on average; N2's p orbital along the axis of Vzz holds 1.66 electrons, and the two across it 1.23 each on average; N4's p orbital along the axis of Vzz holds 1.66 electrons, and the two across it 1.23 each on average. These counts move charge from anions to cations, so they compare only between sites with like neighbours, and to about 0.03 electron. In our tests such counts followed large changes of a gradient, but not always those of about 10%.", "Where the asymmetry is near 1, Vzz's sign and axis say little.", "The remaining notes are on the crystal's structure and ground state.", "Its volume ends 5% smaller than in the measured structure from which it began. The calculation leaves out thermal and zero-point expansion."]}, "run_times": {"this_property": ["r²SCAN+rVV10 single point with electric field gradients (76 atoms, 72 k-points): 40 s on 16 vCPUs (Intel Xeon).", "r²SCAN+rVV10 single point (76 atoms, 72 k-points): 41 s on 16 vCPUs (AMD EPYC).", "Together these used 22 vCPU-minutes."]}}